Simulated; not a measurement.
{"formula": "La6CuAu5", "space_group": "Immm", "property": "optical response and colour of a metal", "method": {"name": "r²SCAN", "program": "dft", "known_error": "In our tests on 21 metals, its reflectance near 633 nm missed the measured one by 4 percentage points in the median, but by 19 to 28 in copper, TiN and AuAl₂, and in an earlier test by 38 in VN."}, "notes": ["The spectrum is that of independent particles, without local fields or spin–orbit coupling. The free electrons' damping isn't calculated, but taken as 0.1 eV. The transitions between bands are smeared by 0.1 eV, and their lifetimes, which would smooth peaks and dips, are left out.", "A reflectance is a flat surface's at normal incidence, and the colour is that of its mirror reflection in daylight. They and ε are means over polarisations. The film is free-standing and has that mean ε, and the sunlight is AM1.5G. The sphere is far smaller than the wavelength, and a value for a range is a mean over photon energy. The dip is the lowest clear local minimum from 390 to 750 nm, and its place is only rough.", "r²SCAN puts the filled d bands of Au too high, so any transitions from them begin too low, in a true metal by some tenths of an eV. r²SCAN misplaces the f levels of La, so the transitions from or to them are unreliable.", "The lowest plasmon is taken as the first energy at which ε₁ rises through zero with an ε₂ under 2, or under 5 if that zero is sharp. The strongest peak of energy loss can lie far higher. Over 8 eV ε₁ often grazes zero, so the plasmon can be many eV wide, and another zero could have counted. Its energy hasn't been tested against measurement."], "structure": {"cell": {"a": 5.305, "b": 7.521, "c": 15.943}, "sites": [["La", "4g", 0, 0.2472, 0], ["La", "8l", 0, 0.2515, 0.3346], ["Cu", "2b", 0, 0.5, 0.5], ["Au", "2c", 0.5, 0.5, 0], ["Au", "4i", 0, 0, 0.1623], ["Au", "4j", 0.5, 0, 0.3321]], "relaxed_in": "r²SCAN", "starting_structure": "a calculated one from the Alexandria database"}, "values": {"unscreened_plasma_energy_of_free_electrons_eV": 4.87, "least_unscreened_plasma_energy_over_polarisations_eV": 4.7, "polarisation_of_plasmon_and_onset": "none, as they are those of the mean ε", "lowest_plasmon_eV": 10.59, "interband_onset_eV": null, "reflectance_percent": {"450 nm": 45, "550 nm": 69, "633 nm": 57, "650 nm": 56}, "permittivity_at_633_nm": {"ε1": -4.3, "ε2": 19}, "dip_in_reflectance": {"wavelength_nm": 750, "reflectance_percent": 54}, "interband_ε2": {"0.5 eV": 33, "0.75 eV": 26, "1 eV": 22, "1.25 eV": 18, "1.5 eV": 14, "2 eV": 19, "3 eV": 5.3, "5 eV": 11}, "plasmonic_quality_−ε1/ε2_at_633_nm": 0.23, "colour_CIELAB": {"L*": 84, "a*": -10, "b*": 18, "C*": 21}, "sunlight_absorbed_by_an_opaque_piece_percent": 38, "daylight_through_a_10_nm_film_percent": 33, "width_of_hyperbolic_range_eV": 0.0, "absorption_of_a_small_sphere_in_water_um2_per_um3": {"400 to 700 nm": 31, "700 to 1350 nm": 7.3}, "mean_interband_ε2_from_800_to_2500_nm": 22}, "ground_state": {"method": "r²SCAN", "program": "dft", "energy_above_hull_meV_per_atom": 64, "magnetic_order": "none"}, "notes_on_the_results": {"notes": ["The free electrons' plasma energy is 4.87 eV (5.1 along a, 4.7 along b and 4.8 along c). The mean ε₁ first rises through zero at 3.19 eV, but with an ε₂ of 5.1 that is too damped to count as a plasmon. The lowest zero that is sharp, or has little loss, is the plasmon at 10.59 eV.", "Up to 8 eV, the mean ε₂ of the transitions between bands has local peaks of 18 at 2.0 eV and 13 at 4.9 eV. It is already over 1 at 0.3 eV, the lowest energy that is looked at, so no onset is given. A clear window, in which it stays under 1 just above the plasmon, is looked for only where the plasmon lies under 5 eV.", "Between 0.5 and 5 eV, a small sphere of it in water absorbs with its most prominent peak at 3.00 eV, where its cross-section for each volume is 50 μm² per μm³ and ε is −1.4 + 5.3i for the polarisation that absorbs most. The sphere's plasmon needs ε₁ near −3.5 and a small ε₂.", "From 5.66 eV to 5.75 eV, ε₁ is negative for one polarisation and positive for another. But to count as hyperbolic it has to be larger in size than ε₂ in both, and no such range is 0.05 eV wide. Within that stretch it comes nearest at 5.72 eV, where ε is 0.09 + 7.4i along a, −0.22 + 7.3i along b and 0.05 + 7.3i along c."]}, "run_times": {"this_property": ["r²SCAN single point with independent-particle optics (12 atoms, 192 k-points, 96-point k-mesh for the optics, 252 bands, k·p interpolation between the k-points): 5.5 min on 4 vCPUs (AMD EPYC)."]}}